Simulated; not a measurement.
{"formula": "CeC2", "space_group": "I4/mmm", "property": "relaxed structure and ground state", "method": {"name": "vdW-DF3-opt2", "program": "VASP 6.6.1", "in_general": "The crystal is relaxed with density functional theory in VASP, a plane-wave PAW code, using vdW-DF3-opt2, a nonlocal van der Waals functional, with spin. DFT starts from a learned potential's guess (PET-MAD or PET-OMat) where that lies near the starting structure, and from the starting structure too where the guess goes far. A few collinear magnetic orders are tried wherever a moment survives, and the relaxation keeps the starting symmetry unless such an order lowers it. All this is at 0 K, for perfectly ordered crystals, without zero-point energy, spin–orbit coupling or a Hubbard U. VASP gives the energies, forces and stresses, and our own optimiser moves the atoms and the cell, with the stress corrected for the finite cutoff."}, "notes": ["Ce's 4f electrons are in the valence. Functionals often place such levels poorly, and we haven't tested vdW-DF3-opt2 on them."], "values": {"volume_Å3_per_atom": 14.68, "density_g_per_cm3": 6.19, "formation_energy_eV_per_atom": -0.214, "band_gap_eV": 0.0, "magnetic_order": "none"}, "structure": {"cell": {"a": 3.74, "c": 6.299}, "sites": [["Ce", "2a", 0, 0, 0], ["C", "4e", 0, 0, 0.396]], "relaxed_in": "vdW-DF3-opt2", "starting_structure": "a measured one from the Crystallography Open Database", "before_relaxation": {"space_group": "I4/mmm", "cell": {"a": 3.875, "c": 6.477}, "sites": [["Ce", "2a", 0, 0, 0], ["C", "4e", 0, 0, 0.4011]]}}, "measured": ["Measured at an unlisted temperature: a = 3.875 Å and c = 6.477 Å (Atoji, Journal of Chemical Physics 46, 1891, 1967; COD 1528322). The relaxed volume is 9.4% smaller. In the measured cell, the relaxed fractional coordinates put every atom within 0.04 Å of its measured place. One C atom's nearest C in the measured crystal lies at 1.28 Å, and in the relaxed one those two lie 1.31 Å apart. Either the calculation or the measurement may be at fault, since published coordinates are often much less sure than the cell."], "notes_on_the_results": {"notes": ["Relaxed CeC₂: space group I4/mmm, 3 atoms in the primitive cell, 14.68 Å³ per atom, 6.19 g/cm³", "Neighbours: Ce has 10 C (2 at 2.49 and 8 at 2.72 Å) and 4 Ce at 3.74 Å. C has 1 C at 1.31 Å and 5 Ce (1 at 2.49 and 4 at 2.72 Å).", "Formation energy: −0.214 eV per atom, from fcc Ce (space group Fm-3m) and graphite (space group P6_3/mmc).", "Magnetism: no moments. No lower state came from starting with parallel spins. The first, coarse run had moments, which died in the relaxation.", "Band gap (vdW-DF3-opt2): none, so it is a metal. The density of states at the Fermi level, averaged over about 0.1 eV, is 1.25 per eV per atom."]}, "run_times": {"this_calculation": ["VASP, vdW-DF3-opt2 single point, 3 runs (3 atoms, light settings): from 16 s (576 k-points) to 29 s (576 k-points, spin-polarised) on 16 vCPUs (Intel Xeon), summing to 68 s.", "The learned potential PET-OMat, finite-difference Hessian to precondition DFT's relaxation, 3 runs (3 atoms): 11 to 12 s each on 4 vCPUs (AMD EPYC), summing to 35 s.", "VASP, vdW-DF3-opt2 relaxation, 3 runs (3 atoms): from 79 s (432 k-points, spin-polarised, 4 steps) to 1.8 min (2,400 k-points, 3 steps) on 16 vCPUs, summing to 4.8 min.", "VASP, vdW-DF3-opt2 single point with band energies (3 atoms, 1,024 k-points, bands at 219 k-points): 60 s on 16 vCPUs (Intel Xeon).", "Together these used 1.9 vCPU-hours."]}}